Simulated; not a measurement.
{"formula": "YMg2Ag4Zn", "space_group": "R-3m", "property": "Bader charges", "method": {"name": "r²SCAN, with Bader's analysis of the density", "program": "our DFT code", "known_error": "In our tests on over 100 crystals, our DFT code's and VASP's mean charges of an element differed by 0.01 e in the median, and by about 0.3 e at most, in perchlorates, where our DFT code's match a calculation with all the electrons."}, "notes": ["Sites are numbered by element in the order of the structure's list, and are given only where an element's atoms differ by 0.05 e or more.", "A Bader charge is not an oxidation state: in a salt it's usually smaller, and in an alloy it also counts how the atoms share the space.", "Our own script averages the atoms' charges, and gives any maximum of the density on a bond between two like atoms of a non-metal or metalloid to those atoms.", "Electrons between the atoms, as in an electride, count as an atom's unless the density has a maximum there."], "values": {"mean_charges_e": {"Y": 1.7, "Mg": 1.5, "Ag": -1.21, "Zn": 0.13}, "charges_of_unlike_sites_e": {"Ag1": -0.9, "Ag2": -1.51}, "mean_basin_volumes_Å3": {"Y": 16.9, "Mg": 6.9, "Ag": 27.2, "Zn": 15.2}}, "structure": {"cell": {"a": 4.614, "c": 25.15}, "sites": [["Y", "3a", 0, 0, 0], ["Mg", "6c", 0, 0, 0.243], ["Ag", "6c", 0, 0, 0.1292], ["Ag", "6c", 0, 0, 0.3955], ["Zn", "3b", 0, 0, 0.5]], "relaxed_in": "r²SCAN", "starting_structure": "a calculated one from the Alexandria database"}, "ground_state": {"method": "r²SCAN", "program": "our DFT code", "energy_above_hull_meV_per_atom": 105, "magnetic_order": "none"}, "run_times": {"this_property": ["Our DFT code, r²SCAN single point with Bader charges (8 atoms, 578 k-points): 38 s on 4 vCPUs (Intel Xeon)."]}}